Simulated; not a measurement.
{"formula": "KNaNbOF5", "space_group": "P4/nmm", "property": "orbital make-up of the electronic states", "method": {"name": "r²SCAN, with Löwdin's projections of the states", "program": "our DFT code", "known_error": "In our tests on 61 crystals, our DFT code and VASP agreed within 0.05 eV on a centre and 1 point on a share nine times in ten, but another choice of orbitals often changes a share by 10 to 60% of itself, and typically moves a centre by 0.1 eV, or by 0.3 for an early metal's d and 0.7 for a metal's p."}, "notes": ["Our DFT code projects the states on free atoms' orbitals, made orthogonal by Löwdin's method, and our own script averages over energy, so counts and shares are approximate.", "A shell's centre is the mean energy of the middle 80% of its filled states, over all its element's atoms, and its marks are the means around their 10% and 90% points. Its count includes its share of the bonds, so a formally empty shell has one too.", "What a shell has below the lowest energy that is counted, as in the 2s bands of N, O and F, is left out, so its count can be short.", "Energies are from the valence-band top, and states are counted down to −12 eV, or −17 for K 3p. A shell may have gaps between its marks, so its centre is a mean and needn't be a level. Weight in a distant band can pull a mark far out, and the centre too.", "The shares of the highest filled and the lowest empty state are means over any states that are degenerate with them. Those within 0.3 eV can differ, since a flatter band nearby can outweigh that state.", "The rest of the states lies in shells that aren't named, such as most elements' outer s, or in no orbital, as between the atoms. Most metals' empty p shells aren't projected on, so their neighbours' counts and shares take in part of that weight.", "The remaining notes are on the crystal's structure and ground state.", "In a wide-gap oxide of Ti, V, Nb, Ta, Mo or W, the gap in r²SCAN is typically 0 to 15% below the measured edge of absorption, by our tests."], "structure": {"origin_choice": 2, "cell": {"a": 5.918, "c": 8.514}, "sites": [["K", "2a", 0.75, 0.25, 0], ["Na", "2c", 0.25, 0.25, 0.266], ["Nb", "2c", 0.25, 0.25, 0.736], ["O", "2c", 0.25, 0.25, 0.5336], ["F", "2c", 0.25, 0.25, 0.9905], ["F", "8j", 0.0191, 0.0191, 0.7751]], "relaxed_in": "r²SCAN", "starting_structure": "a calculated one from the Materials Project"}, "values": {"filled_shells": {"K 3p": {"electrons_per_atom": 6.0, "centre_eV": -9.85, "lower_mark_eV": -9.9, "upper_mark_eV": -9.8}, "Nb 4d": {"electrons_per_atom": 2.4, "centre_eV": -2.77, "lower_mark_eV": -4.1, "upper_mark_eV": -0.1}, "O 2p": {"electrons_per_atom": 4.6, "centre_eV": -0.25, "lower_mark_eV": -2.0, "upper_mark_eV": 0.0}, "F 2p": {"electrons_per_atom": 5.6, "centre_eV": -2.14, "lower_mark_eV": -3.7, "upper_mark_eV": -0.5}}, "shares_within_0.3_eV_of_the_valence_band_top_percent": {"O 2p": 62, "F 2p": 28, "Nb 4d": 8, "the rest": 3}, "shares_within_0.3_eV_of_the_conduction_band_bottom_percent": {"Nb 4d": 77, "F 2p": 18, "the rest": 5}, "shares_of_the_highest_filled_state_percent": {"O 2p": 54, "F 2p": 39, "Nb 4d": 4, "the rest": 4}, "shares_of_the_lowest_empty_state_percent": {"Nb 4d": 75, "F 2p": 17, "the rest": 8}}, "ground_state": {"method": "r²SCAN", "program": "our DFT code", "energy_above_hull_meV_per_atom": 9, "magnetic_order": "none"}, "notes_on_the_results": {"notes": ["The highest energy at which K 3p holds most of the states is −9.77 eV, and the next band begins 5.45 eV above that."]}, "run_times": {"this_property": ["Our DFT code, r²SCAN single point with density of states (18 atoms, 75 k-points, 700-point k-mesh for the density of states): 19 s on 16 vCPUs (AMD EPYC)."]}}